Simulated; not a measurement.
{"formula": "TaCo6Ga5", "space_group": "Cmmm", "property": "altermagnetism and spin splitting", "method": {"name": "r²SCAN", "program": "dft", "known_error": "Its classing of a given order agreed with a second analysis for all 137 antiferromagnets in our tests, so it is as sure as the calculated order and structure."}, "notes": ["The values leave out spin–orbit coupling.", "The remaining notes are on the crystal's structure and ground state.", "r²SCAN puts the magnetic metals Cr, Fe and Co too low in energy beside many of their compounds, so one that has been made can seem unstable, most of all where that element is among its competing phases.", "r²SCAN can give a metal moments that are too large, or that the real one lacks, and can choose the wrong order."], "structure": {"cell": {"a": 4.142, "b": 12.447, "c": 5.666}, "sites": [["Ta", "2a", 0, 0, 0], ["Co", "4l", 0, 0.5, 0.2568], ["Co", "8n", 0, 0.1681, 0.252], ["Ga", "2d", 0, 0, 0.5], ["Ga", "4i", 0, 0.3344, 0], ["Ga", "4j", 0, 0.3334, 0.5]], "relaxed_in": "r²SCAN", "starting_structure": "a calculated one from the Alexandria database"}, "values": {"is_altermagnet": false, "largest_spin_moment_within_a_sphere_μB": 0.96}, "ground_state": {"method": "r²SCAN", "program": "dft", "energy_above_hull_meV_per_atom": 22, "magnetic_order": "antiferromagnetic"}, "notes_on_the_results": {"notes": ["In the calculated order, spins are opposed in all of the Co1–Co1 pairs at 2.76 Å and in all of the Co2–Co2 pairs at 2.81 Å. An element's sites are numbered as they come in the structure. The real crystal's pattern can be another.", "It isn't an altermagnet, since an inversion takes one spin's atoms to the other's, which makes the two spins' bands the same at every k-point. None of the orders that were searched is one."]}}